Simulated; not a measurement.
{"formula": "Ni6Cu3Al", "space_group": "P2_1/m", "property": "orbital make-up of the electronic states", "method": {"name": "r²SCAN, with Löwdin's projections of the states", "program": "our DFT code", "known_error": "In our tests on 61 crystals, our DFT code and VASP agreed within 0.05 eV on a centre and 1 point on a share nine times in ten, but another choice of orbitals often changes a share by 10 to 60% of itself, and typically moves a centre by 0.1 eV, or by 0.3 for an early metal's d and 0.7 for a metal's p."}, "notes": ["Our DFT code projects the states on free atoms' orbitals, made orthogonal by Löwdin's method, and our own script averages over energy, so counts and shares are approximate.", "A shell's centre is the mean energy of the middle 80% of its filled states, over all its element's atoms, and its marks are the means around their 10% and 90% points. Its count includes its share of the bonds, so a formally empty shell has one too.", "Energies are from the Fermi level, and states are counted down to −12 eV, or −17 for Al 3p. A shell may have gaps between its marks, so its centre is a mean and needn't be a level. Weight in a distant band can pull a mark far out, and the centre too.", "Densities of states are of both spins, and are converged to about 5%, except beside narrow peaks and in dips. Those at the Fermi level are averaged over about 0.1 eV, so beside a steep edge they take in its tail.", "The rest of the states lies in shells that aren't named, such as most elements' outer s, or in no orbital, as between the atoms. Most metals' empty p shells aren't projected on, so their neighbours' counts and shares take in part of that weight.", "The remaining notes are on the crystal's structure and ground state.", "r²SCAN can give a metal moments that are too large, or that the real one lacks, and can choose the wrong order."], "caution": "The crystal's structure or ground state is in some doubt; see the notes after the results.", "values": {"filled_shells": {"Ni 3d": {"electrons_per_atom": 8.9, "centre_eV": -1.83, "lower_mark_eV": -3.9, "upper_mark_eV": -0.5}, "Cu 3d": {"electrons_per_atom": 9.7, "centre_eV": -2.93, "lower_mark_eV": -4.3, "upper_mark_eV": -1.2}, "Al 3p": {"electrons_per_atom": 2.5, "centre_eV": -4.35, "lower_mark_eV": -7.7, "upper_mark_eV": -1.5}}, "states_at_the_fermi_level_per_eV_per_atom": 0.79, "mean_states_per_eV_per_atom_in_ranges_from_the_fermi_level": {"−1.5 to 0 eV": 1.99, "−0.3 to 0 eV": 0.95, "0 to 0.3 eV": 0.64, "0 to 1.5 eV": 0.41}, "shares_at_the_fermi_level_percent": {"Ni 3d": 74, "Cu 3d": 10, "Al 3p": 3, "the rest": 13}, "states_at_the_fermi_level_per_eV_per_atom_of_its_element": {"Ni 3d": 0.97, "Cu 3d": 0.27, "Al 3p": 0.2}}, "structure": {"cell": {"a": 7.719, "b": 3.579, "c": 7.945, "beta": 92.16}, "sites": [["Ni", "2e", 0.0469, 0.25, 0.4031], ["Ni", "2e", 0.1566, 0.25, 0.6948], ["Ni", "2e", 0.2445, 0.25, 0.9979], ["Ni", "2e", 0.4497, 0.25, 0.5996], ["Ni", "2e", 0.6461, 0.25, 0.2034], ["Ni", "2e", 0.8584, 0.25, 0.8032], ["Cu", "2e", 0.3456, 0.25, 0.299], ["Cu", "2e", 0.5529, 0.25, 0.9009], ["Cu", "2e", 0.7492, 0.25, 0.5024], ["Al", "2e", 0.9414, 0.25, 0.1125]], "relaxed_in": "r²SCAN", "starting_structure": "a calculated one from the Alexandria database"}, "ground_state": {"method": "r²SCAN", "program": "our DFT code", "energy_above_hull_meV_per_atom": 68, "magnetic_order": "ferromagnetic", "kind_of_order_is_decided_in_this_method": false}, "notes_on_the_results": {"notes": ["Within 1.5 eV of the Fermi level the density of states, per eV and atom and averaged over about 0.1 eV, is highest (2.74) at −0.80 eV. Within 1.5 eV of the Fermi level it is lowest (0.30) at +0.85 eV.", "The remaining notes are on the crystal's structure and ground state.", "The magnetic order is undecided, since the lowest states are too close to rank with confidence."]}, "run_times": {"this_property": ["Our DFT code, r²SCAN single point with density of states (20 atoms, 250 k-points, 1,458-point k-mesh for the density of states, spin-polarised): 7.8 min on 16 vCPUs (Intel Xeon)."]}}